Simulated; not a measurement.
{"fragment": "CNH", "formula": "CHN", "face": "Mo₅Si₃(110)", "about": "Part of a network of reactions for the thermal atomic layer deposition of Mo5Si3 on itself. The slab was cut from the crystal at rev-vdW-DF2's lattice (a = 9.661, c = 4.905 Å), and is 6.8 Å thick, with its lowest 39% of atoms held and Si outermost. In rev-vdW-DF2 it had the lowest surface energy of 18 endings of 3 low-index faces that aren't polar, each in its smallest cell, at chemical potentials midway between those of the film's equilibria with its two neighbouring solids. In rev-vdW-DF2's tests of this slab with Cl, CO and an adatom, a finer k-mesh than the energies' moved an energy of adsorption by up to 0.01 eV (0.7%), a wider cell (where the site was the same) by 0.010 eV (0.5%), and more held layers by 0.11 eV (5.8%), where the percentages are of those energies' mean size.", "method": "Plane-wave PAW DFT. rev-vdW-DF2 made the structures and vibrations, from starts that learned potentials proposed, and r²SCAN+rVV10, optB88-vdW and RPBE are single points on those structures. optB88-vdW is close kin to rev-vdW-DF2, so their agreement shows little, and RPBE has no dispersion, so it binds large fragments too weakly. A star marks what is adsorbed. Each fragment is alone in its cell on a clean face, where a film that grows is crowded and rough. Energies are electronic, with no zero-point energy unless they say so. The slab is Mo30Si24, with its lowest 21 atoms held, in a cell of 1.01 nm² by 22.5 Å, with a dipole correction. Its k-mesh is 2×2 shifted for structures and 3×3 for energies, which are extrapolated from a Gaussian smearing of 0.2 eV. Each energy had a search for lower electronic states. rev-vdW-DF2's also tested for a magnet, and the other methods have spin only where it found one. Free molecules and solids were relaxed in rev-vdW-DF2 too, in cells and meshes of their own, and each method has one cutoff for them and the slab. Atoms count as bonded within 1.22 times the sum of their covalent radii plus 0.1 Å, and hollows of different stacking aren't told apart. Wavenumbers are with the slab held still, so by the reduced mass the stretch of a bond to one of its atoms is too low, by up to about half where that atom is much the lighter.", "search": "The learned potential PET-MAD relaxed 40 starts, which were made by docking it at random sites. It then tried 16 changes to the lowest. Another learned potential relaxed 96 more starts. DFT relaxed 4 of the proposed structures.", "known_errors": ["Against 9 binding energies of H, O and small molecules on Ru, Rh and Ir, derived from measurements, the mean absolute error was 0.33 eV (29% of the mean size) in rev-vdW-DF2, 0.49 (43%) in r²SCAN+rVV10, 0.33 (29%) in optB88-vdW and 0.29 (25%) in RPBE. In rev-vdW-DF2, all of them were too strong. RPBE's error is mostly that of NH₃ and two alkanes, which it binds too weakly or not at all. In rev-vdW-DF2, 7 differences between them of over 0.2 eV (0.61 on average) were 25% off, and 100% had the right sign. So rev-vdW-DF2 missed our pass mark (0.2 eV and 25%, with differences under 50% off and 85% right in sign). Trends between faces are barely tested. No measured case had a halogen, a precursor or a large ligand, or was on Mo or a compound.", "A random 75 early fragments were searched again, about three times as hard and from another seed. In rev-vdW-DF2 that found a state over 0.1 eV lower (3% of a mean formation energy) in 6 of them, by at most 0.8 eV. The larger ones among them had had about 50 to 65 starts on PET-MAD, where later ones have 112."], "formation_energy_eV": {"reaction": "CH4(g) + NH3(g) → CNH* + 3 H2(g)", "rev-vdW-DF2": 1.79, "r²SCAN+rVV10": 2.05, "optB88-vdW": 1.75, "RPBE": 2.43, "range": "0.68 eV, 34% of their mean size (0.30 eV without RPBE)", "signs": "agree"}, "in_rev-vdW-DF2": {"bonded": "C to 2 Mo; N to 1 Mo", "bonds_to_the_slab_Å": {"C1–Mo(s)": [1.95, 2.23], "N2–Mo(s)": [2.27]}, "own_bonds_Å": {"C1–N2": 1.26, "N2–H3": 1.02}, "bader_charge_e": -0.66, "bader_charges_e": {"C1": 0.18, "N2": -1.27, "H3": 0.43}, "work_function_eV": {"clean": 4.92, "with_it": 4.55}, "d_band_centre_of_the_bonded_atoms_when_clean_eV": -0.32, "largest_move_of_a_slab_atom_Å": 0.22, "wavenumbers_cm-1": "109 244 330 399 447 542 868 1581 3396", "poses_and_their_eV_above_it_on_the_structures_mesh": [["C to 2 Mo; N to 1 Mo", 0.0], ["C to 2 Mo", 0.23], ["C to 2 Mo", 0.29]], "structure_Å": "C1 0.00 0.00 0.67; N2 0.80 0.70 1.35; H3 0.56 1.32 2.12; Mo(s) 1.13 1.21 -0.83; Mo(s) -0.84 -0.87 -0.86"}, "run_times": ["a search for a fragment's poses with the learned potential PET-MAD (57 atoms): 163 s on 16 vCPUs (Intel Xeon).", "relaxations with a learned potential, and not DFT (57 atoms): 10 s on one shared H100.", "rev-vdW-DF2 relaxation of a slab, 5 runs (54 to 57 atoms): 20 to 196 s each on 16 vCPUs (AMD EPYC, Intel Xeon).", "rev-vdW-DF2 single point on a slab, with a search for lower electronic states, 3 runs (54 to 57 atoms): 14 to 242 s each on 16 vCPUs (AMD EPYC, Intel Xeon).", "r²SCAN+rVV10 single point on a slab, with a search for lower electronic states, 2 runs (54 to 57 atoms): 86 to 105 s each on 16 vCPUs (AMD EPYC, Intel Xeon).", "optB88-vdW single point on a slab, with a search for lower electronic states, 2 runs (54 to 57 atoms): 19 to 30 s each on 16 vCPUs (AMD EPYC).", "RPBE single point on a slab, with a search for lower electronic states, 2 runs (54 to 57 atoms): 16 to 29 s each on 16 vCPUs (AMD EPYC).", "rev-vdW-DF2 force constants of an adsorbate by finite differences in the DFT code (57 atoms): 534 s on 16 vCPUs (Intel Xeon)."]}